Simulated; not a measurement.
{"formula": "Ba3Sr2Ga2", "space_group": "C2/m", "property": "electric field gradients and quadrupole couplings", "method": {"name": "r²SCAN", "program": "dft", "known_error": "These runs use the DFT code's usual PAW data, as the ground state did."}, "notes": ["The gradients are for atoms at rest. Vzz is the tensor's principal value of largest size. A coupling is the size of eQVzz/h, for the isotope's tabulated quadrupole moment Q (Stone, IAEA, INDC(NDS)-0833, 2021). A site's number counts its element's sites in the structure's order.", "The gradients are those of the magnetic state, whose order, uneven filling of the orbitals or slight distortion can give a site a gradient or an asymmetry that the structure's symmetry forbids. Where it makes a site's atoms differ, the largest is given. An NQR line leaves out the hyperfine field of that order, which would split it."], "caution": "Some of these results are doubtful; see the notes after them.", "values": {"sites": {"Ba1": {"Vzz_1e21_V_per_m2": 14.8, "asymmetry": 0.32, "isotope": "137Ba", "quadrupole_coupling_size_MHz": 84.7, "highest_NQR_line_MHz": 43.0}, "Ba2": {"Vzz_1e21_V_per_m2": -3.38, "asymmetry": 0.24, "isotope": "137Ba", "quadrupole_coupling_size_MHz": 19.3, "highest_NQR_line_MHz": 9.75}, "Sr": {"Vzz_1e21_V_per_m2": 3.14, "asymmetry": 0.14, "isotope": "87Sr", "quadrupole_coupling_size_MHz": 23.2, "highest_NQR_line_MHz": 3.86}, "Ga": {"Vzz_1e21_V_per_m2": 7.2, "asymmetry": 0.66, "Vzz_axis": "along b", "isotope": "69Ga", "quadrupole_coupling_size_MHz": 29.8, "highest_NQR_line_MHz": 15.9}}}, "structure": {"cell": {"a": 15.29, "b": 4.389, "c": 10.129, "beta": 112.88}, "sites": [["Ba", "2a", 0, 0, 0], ["Ba", "4i", 0.1218, 0, 0.4312], ["Sr", "4i", 0.3281, 0, 0.172], ["Ga", "4i", 0.3194, 0, 0.7893]], "relaxed_in": "r²SCAN", "starting_structure": "a calculated one from the Alexandria database"}, "ground_state": {"method": "r²SCAN", "program": "dft", "energy_above_hull_meV_per_atom": null, "magnetic_order": "antiferromagnetic"}, "notes_on_the_results": {"notes": ["At Ba1, Ba2 and Sr, a coarser mesh of k-points may change the gradient by up to a quarter, or by 0.04 × 10²¹ V/m² where it is small.", "The remaining notes are on the crystal's structure and ground state.", "DFT often gives a metal weak moments that the real one lacks, so this one's may not be real.", "In its magnetic order, a distortion strains the crystal by up to 0.4% and shifts atoms by up to 0.02 Å, which is averaged out in the structure that is given.", "We don't give the energy above the hull, which is in doubt."]}, "run_times": {"this_property": ["r²SCAN single point with electric field gradients (14 atoms, 336 k-points, spin-polarised): 2.8 min on 16 vCPUs (Intel Xeon).", "r²SCAN single point with electric field gradients on a coarser k-mesh as a check (14 atoms, 160 k-points, spin-polarised): 83 s on 16 vCPUs (Intel Xeon).", "Together these used 66 vCPU-minutes."]}}